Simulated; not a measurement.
{"formula": "TbIrSi3", "space_group": "I4mm", "property": "surface energy and work function", "of": {"face": "(1 0 1)", "terminations": ["half a plane of Tb, with Si at 0.89 Å beneath it as cut", "half a plane of Tb, with Si at 1.03 Å beneath it as cut"]}, "method": {"name": "r²SCAN on a slab", "program": "our DFT code", "known_error": "In our r²SCAN tests, work functions were 0.2 eV too low on average and up to 0.7 (37 faces of 16 crystals), and five elements' mean surface energies within 21% of measurement; compounds' are untested."}, "notes": ["The surface stress is rough: in our test on one face of a metal, it went from 0.8 to 1.9 N/m with the mesh and the thickness.", "The cut leaves half of one plane on each side, and a face that ends in a whole plane can have very different values.", "The cut breaks 27.0 Tb–Si (3.06 to 3.35 Å), 11.3 Tb–Ir (3.32 to 3.37 Å), 4.5 Ir–Si (2.36 Å) and 4.5 Si–Si (2.55 Å) bonds per nm², for the two new faces together.", "The slab's two sides differ, so its energy and stress are their means, and any pair of numbers is in the order of the terminations.", "The slab is bare and stoichiometric. A learned potential (PET-OMat) chose its cut and starting positions, from which r²SCAN relaxed it, with its middle held. A reconstruction may have been missed, and no other thickness was tried.", "The values leave out spin–orbit coupling.", "The remaining notes are on the crystal's structure and ground state.", "Tb is calculated as trivalent, with its 4f electrons held in the core, so their moment and levels are left out. Its PAW file is pslibrary's, regenerated with an added f projector that was set by agreement with VASP.", "The ground state's values with spin–orbit coupling are our DFT code's without it, plus the changes that VASP finds in r²SCAN, since our DFT code can't add it with our PAW files that hold 4f electrons in the core."], "structure": {"cell": {"a": 4.176, "c": 9.78}, "sites": [["Tb", "2a", 0, 0, 0], ["Ir", "2a", 0, 0, 0.3447], ["Si", "2a", 0, 0, 0.5824], ["Si", "4b", 0, 0.5, 0.2327]], "relaxed_in": "r²SCAN", "starting_structure": "a calculated one from the Materials Project", "slab": {"atoms": 40, "thickness_A": 15.4, "surface_cell": {"a": 5.71, "b": 8.22, "gamma": 108.9}}}, "values": {"mean_surface_energy_J_per_m2": 1.45, "work_function_eV": [3.46, 3.16], "mean_tensile_surface_stress_averaged_over_directions_N_per_m": 1.5, "outer_atoms_move_out_from_slab_middle_A": [{"Tb": -0.37}, {"Tb": -0.48}]}, "ground_state": {"method": "r²SCAN", "program": "our DFT code", "energy_above_hull_meV_per_atom": 0, "magnetic_order_without_4f_moments": "none"}, "notes_on_the_results": {"notes": ["Another cut of this face gives 1.4 J/m², as the mean of its two sides."]}, "run_times": {"this_property": ["The learned potential PET-OMat, first guess at the structure, which DFT may not use (5 atoms): 6 s on 4 vCPUs (AMD EPYC).", "The learned potential PET-OMat, screening and relaxations of candidate slabs, 3 runs (at most 112 atoms): from 29 s (1 face) to 2.4 min (12 faces) on 16 vCPUs, summing to 3.4 min.", "Our DFT code, r²SCAN relaxation in a fixed cell, 4 runs (cell with vacuum): from 17 s (30 atoms, 49 k-points, 5 steps) to 2.4 min (40 atoms, 35 k-points, 5 steps) on 16 vCPUs, summing to 4.5 min.", "Our DFT code, r²SCAN single point, 7 runs: from 27 s (5 atoms, 2,496 k-points) to 1.8 min (40 atoms, 70 k-points, cell with vacuum) on 16 vCPUs (Intel Xeon), summing to 6.1 min.", "Our DFT code, r²SCAN single point (5 atoms, 2,873 k-points): 1.9 min on 4 vCPUs (AMD EPYC).", "Together these used 3.9 vCPU-hours.", "These runs were for 4 cuts of its faces together."]}}